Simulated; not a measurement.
{"formula": "BaIn2Se2S2", "space_group": "Cccm", "property": "band gap under pressure", "method": {"name": "r²SCAN+rVV10, from cells of slightly less and more volume with the shape and atoms relaxed, at 0 K", "program": "dft", "known_error": "In our tests of r²SCAN on nine mostly stiff crystals without moments, the gap's dE/d ln V was on average 1.0 eV from the measured one and its dE/dP 7 meV per GPa, though a soft crystal's error per GPa can be many times that."}, "notes": ["The remaining notes are on the crystal's structure and ground state.", "The gap in r²SCAN+rVV10 is typically 20 to 30% too narrow, by our tests."], "structure": {"cell": {"a": 6.68, "b": 11.146, "c": 11.118}, "sites": [["Ba", "4a", 0, 0, 0.25], ["In", "8l", 0.0035, 0.2711, 0], ["Se", "8k", 0.25, 0.25, 0.3236], ["S", "8l", 0.2212, 0.0834, 0]], "relaxed_in": "r²SCAN+rVV10", "starting_structure": "a calculated one, made by putting other elements into a structure from the Materials Project or the Crystallography Open Database and relaxing it with the learned potential PET-OMat"}, "values": {"gap_slope_with_pressure_meV_per_GPa": 33.5, "gap_slope_with_log_volume_eV": -1.07, "least_direct_gap_slope_with_log_volume_eV": -1.07, "hydrostatic_bulk_modulus_GPa": 31.9}, "ground_state": {"method": "r²SCAN+rVV10", "program": "dft", "energy_above_hull_meV_per_atom": 13, "band_gap_eV": 2.5, "magnetic_order": "none"}, "notes_on_the_results": {"notes": ["With 2% less and more volume (steps of 0.02 in ln V), and the shape and atoms relaxed, the pressure changes by +0.67 and −0.60 GPa, which is a bulk modulus of 31.9 GPa. Each 1% of volume changes a by 0.17%, b by 0.45% and c by 0.38%.", "The r²SCAN+rVV10 gap changes by +21 meV when squeezed and by −21 meV when stretched, so dE/d ln V is −1.07 eV and dE/dP is 33.5 meV per GPa.", "The gap stays direct, so the least direct gap has nearly the same slope."]}, "run_times": {"this_property": ["r²SCAN+rVV10 relaxation in a fixed cell, 6 runs (14 atoms, 108 k-points): from 11 s (1 step) to 31 s (5 steps) on 16 vCPUs (AMD EPYC), summing to 2.0 min.", "r²SCAN+rVV10 single point with band energies, 3 runs (14 atoms, 24 k-points, bands at 23 k-points): 9 s each on 16 vCPUs (AMD EPYC), summing to 27 s.", "Together these used 39 vCPU-minutes."]}}